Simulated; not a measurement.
{"formula": "RbMoF6", "space_group": "Immm", "property": "effective masses", "method": {"name": "r²SCAN+U without spin–orbit coupling or phonons, as the bare bands' conductivity masses, averaged over each edge's carriers at 300 K", "program": "The DFT code and BoltzTraP2 26.3.1"}, "notes": ["A carrier's mass is the harmonic mean over directions.", "The distance to the next band is the least at one k-point, among the states within 0.1 eV of the edge.", "A density-of-states mass is that of one band with both spins which would hold as many carriers.", "The moments are held in their order, which a real crystal may have lost at 300 K. Another order, even of nearly the same energy, can halve or double a heavy mass.", "Values are capped at 50 mₑ. A heavier mass is only rough, and the interpolation's noise can make it far too light.", "These masses can depend strongly on the U, and with the same U two codes differed by a quarter in one of our tests. Real carriers in such a crystal may hop as small polarons, which are left out.", "Coordinates of k are in the reciprocal axes of the conventional cell.", "The remaining notes are on the crystal's structure and ground state.", "The gap in r²SCAN+U may be too narrow, but a U on Mo or W can also open a gap in a crystal that is really a metal.", "r²SCAN+U can choose the wrong magnetic order, or give one to a crystal that really has none.", "A U can give moments to a compound with one d electron that really has none, as it does the metal SrVO₃, and VO₂, whose ions really pair.", "With a U, an order of the d orbitals can distort a crystal far more than it really does."], "caution": "Some of these results are doubtful; see the notes after them.", "structure": {"cell": {"a": 6.537, "b": 6.775, "c": 9.372}, "sites": [["Rb", "2a", 0, 0, 0], ["Mo", "2c", 0.5, 0.5, 0], ["F", "4i", 0, 0, 0.2964], ["F", "8n", 0.3016, 0.299, 0]], "relaxed_in": "r²SCAN+U (U = 2.7 eV on Mo)", "starting_structure": "a guess, made by putting other elements into another crystal's structure, and relaxing or resizing it with learned potentials"}, "values": {"electron_mass_mₑ": 30, "electron_masses_by_direction_mₑ": {"along a": 22, "along b": 25, "along c": "over 50"}, "electron_density_of_states_mass_mₑ": 15, "effective_density_of_conduction_states_at_300_K_per_cm3": 1.5e+21, "conduction_bottom_at": "zone-boundary point k = (0, 0, 1)", "distance_to_the_next_conduction_band_of_its_spin_eV": 0.0, "distance_to_the_conduction_bottom_of_the_other_spin_eV": 0.53, "hole_mass_mₑ": "over 50", "hole_masses_by_direction_mₑ": {"along c": "over 50", "along b": "over 50", "along a": "over 50"}, "hole_density_of_states_mass_mₑ": 18, "effective_density_of_valence_states_at_300_K_per_cm3": 2e+21, "valence_top_at": "zone-boundary point k = (0, 0, 1)", "distance_to_the_next_valence_band_of_its_spin_eV": "over 3", "distance_to_the_valence_top_of_the_other_spin_eV": 2.99}, "ground_state": {"method": "r²SCAN+U", "program": "dft", "energy_above_hull_meV_per_atom": 33, "magnetic_order": "ferromagnetic", "kind_of_order_is_decided_in_this_method": false}, "notes_on_the_results": {"notes": ["Electrons, whose edge lies at the zone-boundary point k = (0, 0, 1): 22.4 mₑ along a, 24.8 along b and 65 along c, with a harmonic mean of 29.9. Their density-of-states mass, that of one band with both spins which would hold as many carriers as all their valleys do, is 15.4 mₑ. At the edge's own wavevector, the next band of its spin lies 0.10 eV higher. Among the states within 0.1 eV of the edge, that vertical distance falls to zero. The other spin's edge lies about 0.53 eV higher.", "Holes, whose edge lies at the zone-boundary point k = (0, 0, 1): 77 mₑ along c, 150 along b and 160 along a, with a harmonic mean of 120. Their density-of-states mass, that of one band with both spins which would hold as many carriers as all their valleys do, is 18.4 mₑ. At the edge's own wavevector, the next band of its spin lies 3.20 eV lower. Among the states within 0.1 eV of the edge, that vertical distance falls to about 3.06 eV. The other spin's edge lies about 2.99 eV lower.", "The remaining notes are on the crystal's structure and ground state.", "The crystal's relaxation began in space group Fm-3m with 8 atoms in the primitive cell, and didn't keep that symmetry.", "The crystal lies 33 meV per atom above another structure of this formula, one built by analogy with a form of RbCrF₆, in space group P-1.", "The magnetic order is undecided, since the lowest states are too close to rank with confidence."], "on_the_method": {"known_error": "We have no test on magnets or on bands as narrow as its electrons' and holes', whose masses depend strongly on the functional and the U, and whose real carriers often hop as small polarons."}}, "run_times": {"this_property": ["r²SCAN+U single point with band energies, 4 runs (8 atoms, 192 k-points, spin-polarised): from 8 s (bands at 54 k-points) to 18 s (bands at 320 k-points) on 16 vCPUs (AMD EPYC), summing to 49 s.", "BoltzTraP2, band interpolation and Boltzmann transport (8 atoms, 3 bands, 76 irreducible k-points): 3 s on 4 vCPUs (AMD EPYC).", "Together these used 13 vCPU-minutes."]}}